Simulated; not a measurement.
{"title": "Selective deposition: Hf(NEtMe)₄ [tetrakis(ethylmethylamido)hafnium] on a layer of the inhibitor BuPO₃H₂ [butylphosphonic acid] on bare Cu(111)", "layer": {"each_molecule_binds_by": "BuPO₃H₂ → PC₄H₁₀O₃* + ½ H₂", "molecules_in_the_full_cell": 8, "molecules_per_nm2": 5.4, "note": "The layer is taken as given here, whether or not it would form and last at a process's temperature."}, "notation": "A star marks what is bound to the surface, and an inhibitor's group is written as its formula in square brackets.", "series": [{"series": "Selective deposition: Hf(NEtMe)₄ [tetrakis(ethylmethylamido)hafnium] on a layer of BuPO₃H₂ [butylphosphonic acid] on each surface", "what_changes": "the surface"}, {"series": "Selective deposition: each precursor on a layer of BuPO₃H₂ [butylphosphonic acid] on bare Cu(111)", "what_changes": "the precursor"}, {"series": "Selective deposition: Hf(NEtMe)₄ [tetrakis(ethylmethylamido)hafnium] on a layer of each inhibitor on bare Cu(111)", "what_changes": "the inhibitor"}], "method": {"slab": "The slab was cut from the bulk crystal, with 4 atomic layers. The lowest 2 are held at the bulk's places. Its pattern was then repeated in a wider cell. Learned potentials proposed the layer's packing. For this record DFT relaxed all but the 54 held atoms of the slab's 252 (Cu₁₀₈P₈C₃₂H₈₀O₂₄), in a periodic cell of 13.08 by 13.08 Å at 120° (1.48 nm²) that is 35 Å high. Those atoms and that height are the full layer's.", "dft": "Plane-wave PAW DFT, with a cutoff of 540 eV (around which the plane waves fade out), a 2×2 mesh of k-points shifted from Γ by 0.5 and 0.5 of a step, Gaussian smearing of 0.2 eV and a dipole correction. Each gas is one molecule in a box, at the same cutoff. Structures were converged on r²SCAN+rVV10's own forces, to 0.05 eV/Å, or at worst 0.1, unless a doubt says otherwise, by our optimiser, in which a learned potential only chooses the next point. Each energy is then a single point with a search for lower electronic states, magnetic ones included. The values in optB88-vdW and rev-vdW-DF2 are such single points on r²SCAN+rVV10's structures, and not those methods' own minima or saddles.", "search": "The structures were proposed by the potential PET-MAD (PET-MAD-S 1.6, learned from r²SCAN without spin), with D3(BJ) added. For binding, the whole precursor was dropped on the layer from up to 32 starts, and the lowest were briefly annealed with the layer. A reaction's own start counts as bound too, unless the potential's way in to it has a hump that would hinder it. A lower start behind such a hump is noted, or listed as a reaction if it binds by over 1.8 eV. Each search's energies count from the lowest, in DFT, of a few forms of the layer alone, among them any lower one that it had itself made. These reactions were searched, unless a note says otherwise: the sort that is fastest on the clean face and up to two others, at the roomiest places that the layer leaves, and the likeliest of a few sorts of attack on the inhibitor. For each, the precursor was lowered into the layer from up to 32 starts, held with its bonds half made, and annealed. The lowest structures were climbed to saddles, or scanned along those bonds. Where the top was low, the precursor was also drawn back out by stages, to look for a higher point on its way in. DFT then converged the best path's top and its products, but didn't follow the path between them. A saddle has a negative curvature in DFT along the reacting bonds, and may have soft unstable motions besides. Where none was reached, the top is a structure that springs held, without the springs' energy, which can lie above or below the true saddle. Where the way in has a top too, the values are for the one whose free energy at 500 K is estimated to be higher, and each rate takes whichever is higher by its own method and temperature. One search or more was repeated with springs that keep the face's reacting atoms or the attacked inhibitor in place, as its first path had strayed. That can also bar a real path, such as one that pulls an atom out of the face. A second learned potential also annealed some of the best structures, and its structure is used where DFT found that clearly lower. A lower pose or path, or another reaction altogether, may exist.", "states": "All of these are r²SCAN+rVV10's, unless a key names another method. An atom's number is its place in the cell, and a bonded neighbour is any atom within about 1.3 times the sum of the covalent radii, which at a saddle can be a mere contact. Energies count from the surface before the step, with any arriving gas far away. The dipole is the whole cell's, and is positive where its positive end is on top. The room above a site is the mean distance to the inhibitors' nearest heavy atom from points 1.5, 3 and 4.5 Å above it, each counted up to 6 Å. Positions are those of the precursor and the atoms that hold it, with the vacuum along +z.", "rates": "Rates are by transition-state theory, from each named method's energies on r²SCAN+rVV10's structures, with a value for each temperature. The spread is the range of the methods' logarithms. rev-vdW-DF2 and optB88-vdW are close kin, so their agreement shows little. Gases are ideal, with their translation, rigid rotation, symmetry number and spin. Estimated vibrations come from a rule of ours, which turns a gas's rigid motions into soft vibrations and is fitted to calculated ones, so their prefactors are only typical ones. On 919 calculated states, most of them outside that fit, it misses the free energy's thermal part by 12% on average (about 13-fold in a rate at 280 °C), and by far more with bulky ligands, so it's shifted to match a like calculated state where there is one. For a bulky precursor that is bonded or reacting on an insulator's layer, that shift instead comes from fits of ours to how tightly its structure is held, made on about 4,000 calculated states. With each face left out in turn, they miss those states' thermal part by 5% on average (about threefold in a rate at 250 °C). They're less sure in the most crowded states, and at a top that is no saddle. On a conductor's layer the same fits are used, and are less sure, since they were made on insulators. They're corrected there by half of their mean miss on the clean face, for that precursor or else for others. Every site is taken to cover 0.2 nm², to match the calculated one, to ignore its neighbours and to trap each molecule that strikes it while it's empty. Desorption follows from that by detailed balance. “At once” marks a constant over kT/h, about 10¹³ s⁻¹, where this theory fails and no spread is given. A reaction's rate is how fast an unreacted site is converted for good, if that were its only reaction. A product can fall back until its by-product leaves, or until a further step uses it up, which is assumed to take a second. Only the time that a site spends unreacted is counted, so a rate can exceed that step's. An H atom that splits off an arriving molecule on a metal is assumed not to return. The rate includes the wait for a molecule, so it can't exceed the collisions, and methods that all reach that limit may still differ on the barrier. Tunnelling, other conformers and a weakly bound molecule's free gliding are left out, so the spread isn't the whole error. These are single steps on an ideal face, and not rates of growth."}, "known_errors": ["This method's transition states missed our check against measurements: r²SCAN+rVV10 put 18 of 19, mostly of small molecules on silicon and metals, lower against the gas than experiments do, and was off by 0.38 eV on average (76% of their mean size, or 3.7 decades in a rate at 250 °C), and rev-vdW-DF2 by 0.30 eV (59%). A second check judged r²SCAN+rVV10's mean errors by pass marks that we fixed beforehand. Its measurements are mostly of small molecules, and its desorptions mostly of weakly bound ones, near 200 K. The 55 free-energy barriers to desorption from metals were 22% off, mostly too high, which passes, but is no better than guessing one value for all (rev-vdW-DF2 was 30% off, mostly too low, and misses). Without Au and Ag r²SCAN+rVV10's error is 32%, which would miss. The 31 on bare oxides and graphite were 18% off, which passes (rev-vdW-DF2 was 29% off, and misses). The 20 prefactors of desorption were 1.5 decades off, mostly too high, which only just passes, but is no better than guessing one value for all. The 16 free-energy barriers to a first reaction on metals were 26% off, mostly too low, which misses (rev-vdW-DF2 was 26% off, mostly too low, and misses). The 14 free-energy barriers to a layer's decomposition on metals were 51% off, mostly too high, which misses, and is no better than guessing one value for all (rev-vdW-DF2 was 50% off, and misses). The worst was four times too high, in a perfect layer that left its fragments no free site, and 3 more layers gave no value. The 10 chances that a precursor reacts at a collision were 4.2 decades off, too high in 8, which misses, and is no better than guessing one value for all (rev-vdW-DF2 was 4.0 decades off, too high in 8, and misses). About half of those references are our estimates from the dose that saturates a face, whereas the calculation is for its best site. The 12 chances that H₂ or CH₄ reacts at a collision with a metal were 1.6 decades off, too high in 12, which passes (rev-vdW-DF2 was 1.0 decades off, too high in 10, and passes). The 43 full layers' densities were 27% off, which misses. On metals the outcome was right for 42 of 43 molecules that react on heating, and 18 of 27 that leave whole, which misses. Another 5 of its slowest cases hadn't ended. No rate was checked for a precursor of Mo, Ru or Hf, on a native oxide, or for any precursor on a layer.", "The layer is one packing in a small periodic cell, on an ideal slab, and a missing molecule repeats in every cell. A real layer has a range of gaps, and boundaries and dirt, and can spread aside to make room. A co-reactant can also change it, as by hydrolysing a silane's remaining ligands. So these numbers don't say whether a real film grows. No barrier in a layer has been checked against a measurement.", "Forty cases on layers were searched again, from another seed and with twice the effort. In r²SCAN+rVV10, 76 bound states moved by 0.06 eV on average (5% of the binding), and three were lower by 0.2 to 0.9 eV. 126 reactions' tops moved by 0.15 eV (13% of their mean distance from the gas's level): 12 were lower by 0.2 to 1.3 eV, and 14 higher by 0.2 to 1.0. So the fastest rate at 250 °C moved over a hundredfold on 17 of 75 faces. Both searches share their potentials and their rules for sites, and can miss the same path.", "Outside the rates, energies are electronic ones, extrapolated to no smearing, with no zero-point, thermal or entropy terms and no spin–orbit coupling. They hold for this slab and coverage, and the slab's size wasn't varied for this case.", "These are calculated steps on ideal slabs, and no forecast of whether or where a film grows, even where the methods agree. A rule that we built on such steps called 22 of 50 published cases of selective deposition rightly (44%), where always saying “no selectivity” gets 25."], "on_the_full_layer": {"the_layer_alone": {"room_above_the_roomiest_site_Å": 1.9, "work_function_eV": 3.67, "dipole_e_Å": 1.03}, "binding": {"value": {"quantity": "adsorption energy of the whole precursor, which is negative where it binds", "eV": {"r²SCAN+rVV10": -0.59, "optB88-vdW": -0.83, "rev-vdW-DF2": -0.52}, "agreement": "The slab's 3 methods with dispersion agree on the sign, and span 0.31 eV, or 53% of r²SCAN+rVV10's value."}, "held_by": "no bond or hydrogen bond, going by distances", "shortest_distances_Å": {"its N to an inhibitor's H": 2.63}, "height_of_its_Hf_above_the_undisturbed_layer's_highest_heavy_atom_Å": 4.4, "bader_charge_of_the_bound_molecule_e": 0.01}, "reactions": [{"sort": "scission of one of its C–H bonds", "equation": "Hf(NEtMe)₄ → C₁₂H₃₁HfN₄* + H*, by C–H scission"}, {"sort": "scission of its Hf–NEtMe bond", "equation": "Hf(NEtMe)₄ → Hf(NEtMe)₃* + NEtMe*"}, {"sort": "an attack at the O that anchors the inhibitor, with a ligand going to the face's Cu", "equation": "[C₄H₁₀O₃P]* + Hf(NEtMe)₄ → NEtMe* + [C₄H₁₀O₃P]Hf(NEtMe)₃*", "outcome": "Its products didn't keep their bonds as DFT relaxed them."}], "rates": {"celsius": [150, 250, 350], "gas_pressure_Pa": 10, "log10_collisions_with_a_site_per_second": [4.1, 4.1, 4.0], "the_whole_molecule": {"vibrations": "estimated", "entropy_of_adsorption_J_per_mol_K_at_250_C_and_1_bar": -241, "desorption": {"log10_rate_constant_per_second": {"r²SCAN+rVV10": ["at once", "at once", "at once"], "rev-vdW-DF2": ["at once", "at once", "at once"], "optB88-vdW": [11.9, "at once", "at once"]}}, "log10_share_of_sites_taken_if_it_did_not_react": {"r²SCAN+rVV10": [-10.6, -11.8, -12.5], "rev-vdW-DF2": [-11.4, -12.4, -13.1], "optB88-vdW": [-7.8, -9.5, -10.6], "spread": [3.6, 2.9, 2.5]}}, "reactions": [{"equation": "Hf(NEtMe)₄ → C₁₂H₃₁HfN₄* + H*, by C–H scission"}, {"equation": "Hf(NEtMe)₄ → Hf(NEtMe)₃* + NEtMe*"}]}}, "on_the_layer_with_one_molecule_missing": {"the_layer_alone": {"room_above_the_roomiest_site_Å": 2.9, "work_function_eV": 3.49, "dipole_e_Å": 1.19}, "binding": {"value": {"quantity": "adsorption energy of the whole precursor, which is negative where it binds", "eV": {"r²SCAN+rVV10": -0.63, "optB88-vdW": -0.86, "rev-vdW-DF2": -0.54}, "agreement": "The slab's 3 methods with dispersion agree on the sign, and span 0.32 eV, or 51% of r²SCAN+rVV10's value."}, "held_by": "no bond or hydrogen bond, going by distances", "shortest_distances_Å": {"its H to an inhibitor's H": 2.27}, "height_of_its_Hf_above_the_undisturbed_layer's_highest_heavy_atom_Å": 4.0, "bader_charge_of_the_bound_molecule_e": 0.01, "notes_on_the_results": {"doubts": ["The search met a form of the layer that lies 0.76 eV below the one that it was given, and its energies count from that."]}}, "reactions": [{"sort": "scission of one of its C–H bonds", "equation": "Hf(NEtMe)₄ → C₁₂H₃₁HfN₄* + H*, by C–H scission", "outcome": "Its products didn't keep their bonds as DFT relaxed them."}, {"sort": "scission of its Hf–NEtMe bond", "equation": "Hf(NEtMe)₄ → Hf(NEtMe)₃* + NEtMe*"}, {"sort": "an attack at the inhibitor's own O–H", "equation": "[C₄H₉O₃P]H* + Hf(NEtMe)₄ → [C₄H₉O₃P]Hf(NEtMe)₃* + HNEtMe"}], "rates": {"celsius": [150, 250, 350], "gas_pressure_Pa": 10, "log10_collisions_with_a_site_per_second": [4.1, 4.1, 4.0], "the_whole_molecule": {"vibrations": "estimated", "entropy_of_adsorption_J_per_mol_K_at_250_C_and_1_bar": -241, "desorption": {"log10_rate_constant_per_second": {"r²SCAN+rVV10": ["at once", "at once", "at once"], "rev-vdW-DF2": ["at once", "at once", "at once"], "optB88-vdW": [11.5, "at once", "at once"]}}, "log10_share_of_sites_taken_if_it_did_not_react": {"r²SCAN+rVV10": [-10.2, -11.4, -12.2], "rev-vdW-DF2": [-11.2, -12.2, -12.9], "optB88-vdW": [-7.4, -9.2, -10.4], "spread": [3.8, 3.0, 2.5]}}, "reactions": [{"equation": "Hf(NEtMe)₄ → Hf(NEtMe)₃* + NEtMe*"}, {"equation": "[C₄H₉O₃P]H* + Hf(NEtMe)₄ → [C₄H₉O₃P]Hf(NEtMe)₃* + HNEtMe, where the inhibitor's group is in square brackets", "vibrations": "estimated", "over_its_transition_state_from_the_bound_molecule": {"log10_prefactor_per_second_at_250_C": 10.2, "arrhenius_activation_energy_eV_at_250_C": {"r²SCAN+rVV10": 1.52, "rev-vdW-DF2": 1.86, "optB88-vdW": 1.57}, "log10_rate_constant_per_second": {"r²SCAN+rVV10": [-7.8, -4.4, -2.1], "rev-vdW-DF2": [-11.9, -7.7, -4.8], "optB88-vdW": [-8.5, -4.9, -2.5], "spread": [4.1, 3.3, 2.7]}}, "log10_reverse_rate_constant_per_second": {"r²SCAN+rVV10": [-0.7, 1.7, 3.4], "rev-vdW-DF2": [-3.8, -0.8, 1.3], "optB88-vdW": [-2.8, 0.1, 2.0], "spread": [3.1, 2.5, 2.1]}, "desorption_of_its_by_product": {"log10_prefactor_per_second_at_250_C": 19.4, "arrhenius_activation_energy_eV_at_250_C": {"r²SCAN+rVV10": 0.8, "optB88-vdW": 0.89}, "log10_rate_constant_per_second": {"r²SCAN+rVV10": [9.8, 11.7, 12.9], "rev-vdW-DF2": [11.8, "at once", "at once"], "optB88-vdW": [8.7, 10.8, 12.2], "spread": [3.1, null, null]}}, "log10_chance_that_a_colliding_molecule_reacts_before_it_leaves": {"r²SCAN+rVV10": [-22.1, -19.9, -18.3], "rev-vdW-DF2": [-27.2, -24.0, -21.8], "optB88-vdW": [-20.0, -18.1, -16.8], "spread": [7.2, 5.9, 5.0]}, "log10_rate_per_site_per_second_if_it_were_the_only_reaction": {"r²SCAN+rVV10": [-18.0, -15.8, -14.3], "rev-vdW-DF2": [-23.1, -20.0, -17.8], "optB88-vdW": [-15.9, -14.1, -12.8], "spread": [7.2, 5.9, 5.0]}}]}}, "run_times": ["annealing of the layer with the learned potential PET-MAD and D3(BJ), 2 runs (234 to 252 atoms): 1,014 to 2,033 s each on 16 vCPUs (Intel Xeon).", "search for the precursor's poses on the layer with the learned potential PET-MAD and D3(BJ), 2 runs (283 to 301 atoms): 796 to 1,071 s each on 32 vCPUs (AMD EPYC, Intel Xeon).", "search for the precursor's reaction in the layer with the learned potential PET-MAD and D3(BJ), 8 runs (283 to 301 atoms): 2,567 to 5,738 s each on 32 vCPUs (AMD EPYC, Intel Xeon).", "r²SCAN+rVV10 relaxation of a molecule in the DFT code, with the learned potential PET-MAD choosing the steps (49 atoms): 53 s on 16 vCPUs (AMD EPYC).", "r²SCAN+rVV10 single point of a molecule in the DFT code, with a search for lower electronic states (49 atoms): 85 s on 16 vCPUs (AMD EPYC).", "r²SCAN+rVV10 relaxation, with the learned potential PET-MAD choosing the steps, 8 runs (270 to 301 atoms): 284 to 2,416 s each on 32 vCPUs (AMD EPYC, Intel Xeon).", "anneals by molecular dynamics, and relaxations with a learned potential, and not DFT, 3 runs (283 to 301 atoms): 155 to 192 s each on one shared H100.", "r²SCAN+rVV10 single point, with a search for lower electronic states, 10 runs (234 to 301 atoms): 1,224 to 5,117 s each on 32 vCPUs (AMD EPYC, Intel Xeon).", "r²SCAN+rVV10 relaxation, with the learned potential PET-MAD choosing the steps, 4 runs (234 to 252 atoms): 146 to 2,205 s each on 16 vCPUs (AMD EPYC, Intel Xeon).", "r²SCAN+rVV10 held relaxation, with the learned potential PET-MAD choosing the steps, 3 runs (283 to 301 atoms): 410 to 958 s each on 32 vCPUs (AMD EPYC, Intel Xeon).", "rev-vdW-DF2 single point, with a search for lower electronic states, 10 runs (234 to 301 atoms): 545 to 3,736 s each on 32 vCPUs (AMD EPYC, Intel Xeon).", "optB88-vdW single point, with a search for lower electronic states, 10 runs (234 to 301 atoms): 800 to 3,549 s each on 32 vCPUs (AMD EPYC, Intel Xeon).", "rev-vdW-DF2 single point of a molecule in the DFT code, with a search for lower electronic states (49 atoms): 31 s on 16 vCPUs (AMD EPYC).", "optB88-vdW single point of a molecule in the DFT code, with a search for lower electronic states (49 atoms): 30 s on 16 vCPUs (AMD EPYC).", "r²SCAN+rVV10 search for a saddle in the DFT code, with the learned potential PET-MAD choosing the steps, 2 runs (283 atoms): 494 to 667 s each on 32 vCPUs (AMD EPYC, Intel Xeon).", "r²SCAN+rVV10 relaxation of a molecule in the DFT code, with the learned potential PET-MAD choosing the steps (13 atoms): 47 s on 8 vCPUs (AMD EPYC).", "r²SCAN+rVV10 single point of a molecule in the DFT code, with a search for lower electronic states (13 atoms): 27 s on 8 vCPUs (AMD EPYC).", "rev-vdW-DF2 single point of a molecule in the DFT code, with a search for lower electronic states (13 atoms): 25 s on 8 vCPUs (AMD EPYC).", "optB88-vdW single point of a molecule in the DFT code, with a search for lower electronic states (13 atoms): 29 s on 8 vCPUs (AMD EPYC)."]}